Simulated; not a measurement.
{"formula": "SnI2", "space_group": "P6_3mc", "property": "refractive index and optical absorption", "method": {"name": "r²SCAN+rVV10 by independent particles, moved to HSE06's gap, without excitons, local fields, phonons or spin–orbit coupling", "program": "dft", "known_error": "In our tests on 54 crystals with direct gaps over 1.2 eV, it missed the refractive index measured below the gap by 3% on average, while Abbe numbers were about a quarter too high, and absorption near the edge was often only half the measured."}, "notes": ["Local fields would lower the index and the absorption most for light polarised perpendicular to its layers. In our tests on four layered semiconductors, that index less the one within the layers was 0.2 to 0.6 too high, so a large birefringence may be half the real one, and a small one many times too small or of the wrong sign. If p, d or f levels of I form a band edge, spin–orbit coupling mixes them, which can brighten a weak or forbidden transition, though not one that parity forbids, and can shrink the spread between polarisations.", "The onsets share the error of HSE06's gap. In our tests on 31 oxides and halides of Zn, Cd, Ga, In, Ge, Sn or Sb, HSE06's gap was nearly always narrower than the measured one, by 0.55 eV on average.", "The remaining notes are on the crystal's structure and ground state.", "The gap of a halide in r²SCAN+rVV10 is typically 25 to 35% too narrow, by our tests.", "With spin–orbit coupling a gap in r²SCAN+rVV10 is usually too narrow, so it needn't be nearer the real one than the gap without."], "caution": "Some of these results are doubtful; see the notes after them.", "structure": {"cell": {"a": 4.471, "c": 14.097}, "sites": [["Sn", "2b", "1/3", "2/3", 0], ["I", "2a", 0, 0, 0.1321], ["I", "2b", "1/3", "2/3", 0.3678]], "relaxed_in": "r²SCAN+rVV10", "starting_structure": "a calculated one from the Open Quantum Materials Database"}, "values": {"refractive_index_at_long_wavelengths": 2.62, "electronic_permittivity": 6.89, "refractive_index_at_589_nm": 2.92, "refractive_index_at_589_nm_by_polarisation": {"across c": 2.95, "along c": 2.86}, "birefringence_at_long_wavelengths": 0.058, "birefringence_at_589_nm": 0.089, "abbe_number": null, "onset_of_direct_absorption_at_1_per_μm_eV": 2.65, "onset_above_band_gap_eV": 0.32, "onset_of_direct_absorption_at_10_per_μm_eV": 3.08, "direct_absorption_at_589_nm_per_μm": 0, "efficiency_of_an_ideal_solar_cell_0.5_μm_thick_by_direct_absorption_percent": 10.5}, "ground_state": {"method": "r²SCAN+rVV10", "program": "dft", "energy_above_hull_meV_per_atom": 0, "magnetic_order": "none"}, "notes_on_the_results": {"notes": ["Every transition is moved up by 0.35 eV, which makes the least direct gap 2.33 eV, as in HSE06. That is also its band gap.", "The transition across r²SCAN+rVV10's least direct gap, at Γ, is weak: its Kane energy 2|p|²/m is 0.86 eV, as a mean over polarisations (0.00 across c and 2.6 along c). The first transition at that point whose mean Kane energy is 1 eV or more lies 0.78 eV higher.", "Direct absorption that is under 1 per μm, but can still matter in a thick piece, begins at the least direct gap of 2.33 eV.", "Some polarisation reaches 1 per μm at 2.38 eV, and at 2.86 eV all of them do, a spread of 0.48 eV. By axis, it is first reached at 2.86 eV across c and 2.38 eV along c.", "Up to 9 eV, the mean ε₂, smoothed by 0.1 eV, has peaks of 15 at 4.8 eV and 4.9 at 8.4 eV.", "The mean index rises by 0.3042 from 656 to 486 nm, for an Abbe number of 6.3, which doesn't count, since the crystal absorbs at or near those wavelengths.", "Sunlight (AM1.5G) offers 8.5 mA/cm² above the band gap of 2.33 eV, of which a film 500 nm thick on a mirror, with no reflection at its front, absorbs 5.7. With only the radiative loss of a perfect absorber with that gap, a film's efficiency would be 10.5%.", "Spin–orbit coupling, which is left out, narrows the least direct gap by 0.21 eV, and may move the onsets by as much."]}, "run_times": {"this_property": ["HSE06 single point with band energies (6 atoms, 50 k-points, bands at 1 k-point): 17 s on 16 vCPUs (Intel Xeon).", "r²SCAN+rVV10 single point with independent-particle optics (6 atoms, 98 k-points, 90 bands, k·p interpolation between the k-points): 60 s on 4 vCPUs (Intel Xeon).", "r²SCAN+rVV10 single point with independent-particle optics (6 atoms, 98 k-points, 1 k-point for the optics, 14 empty bands): 30 s on 4 vCPUs (Intel Xeon).", "Together these used 11 vCPU-minutes."]}}